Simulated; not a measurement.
{"title": "NF₃ breaking the Si–O back bond of (*O)₂SiF₂, on amorphous SiO₂ with 4.1 F per nm², at site 2", "sort": "cleavage of a back bond", "process": "chemical etching, by neutral molecules or atoms in a vacuum, with no ions, light or solvent", "equation": "(*O)₂SiF₂ + NF₃(g) → (*O)SiF₃ + *ONF₂", "notation": "A star marks an atom that is bound to the rest of the solid, a dot a dangling bond, and (g) one molecule or atom in the gas.", "surface": "amorphous SiO₂ with 4.1 F per nm². The values are those of this slab's site 2 alone, and a glass's other sites can differ widely, even with the same formula.", "molecules": ["NF₃, nitrogen trifluoride"], "series": [{"series": "A molecule breaks one of a surface atom's bonds (the proton's relay: none; the surface: amorphous SiO₂ with 4.1 F per nm²; the site: 2; the bond: to *O (a back bond); the atom's end groups: F₂; the atom's bonds to the solid: 2)", "what_changes": "the etchant", "here": "NF₃"}, {"series": "A molecule breaks one of a surface atom's bonds (the etchant: NF₃; the proton's relay: none; the atom's end groups: F₂; the atom's bonds to the solid: 2; the kind of bond: one to the solid)", "what_changes": "the surface and its site", "here": "amorphous SiO₂ with 4.1 F per nm²; site 2; (*O)₂SiF₂; bond to *O (a back bond)"}, {"series": "A molecule breaks one of a surface atom's bonds (the etchant: NF₃; the proton's relay: none; the surface: amorphous SiO₂ with 4.1 F per nm²; the site: 2; the atom's end groups at first: F₂; the kind of bond: one to the solid; the earlier steps' gas: HF)", "what_changes": "the number of earlier steps on that atom", "here": "0, (*O)₂SiF₂, bond to *O (a back bond)"}], "method": {"slab": "The slab was cut from a glass that the learned potential PET-MAD-S 1.6 quenched from the melt, and that r²SCAN+rVV10 relaxed to zero stress. Its lower part is held, and the cut bonds there are capped with H or OH. That potential chose which silanols to condense, and annealed the top, and r²SCAN+rVV10 then chose among several forms. F took the place of every silanol's OH, and one Si bears two. For this record DFT relaxed all but the 34 held atoms of the slab's 95 (Si₂₉H₆O₅₄F₆), in a periodic cell of 12.05 by 12.04 Å at 91° (1.45 nm²) that is 25 Å high. The cell's sides and the held atoms' places were set beforehand, with our DFT code, another plane-wave PAW code.", "dft": "Plane-wave PAW DFT in VASP 6.6.1, with a cutoff of 500 eV, the Γ point alone, Gaussian smearing of 0.01 eV and a dipole correction. Each gas is one molecule in a box, at the same cutoff. The PAW datasets are VASP's F_GW_new, H_GW, N_GW_new, O_GW_new and Si, whose projectors are applied in real space on slabs. Structures were converged on r²SCAN+rVV10's own forces, to 0.03 eV/Å unless a doubt says otherwise, by our optimiser, in which a learned potential only chooses the next point. Each energy is then a single point from a fresh start, with its total moment held at a whole number. Where a closed shell on a slab had orbitals that polarise easily, or a narrow gap, a start with opposed moments was tried too, and a triplet if that won, if the gap was narrow or, in r²SCAN+rVV10, if one atom had filled and empty levels close together. A molecule with a small gap was tried at other total moments. Other methods began from r²SCAN+rVV10's moments, and on a slab kept an open shell's total. The lowest state is given, and that search can miss a lower one. The values in HSE06-D3(BJ), rev-vdW-DF2 and RPBE are such single points on r²SCAN+rVV10's structures, and not those methods' own minima or saddles. RPBE has no dispersion term, so can put a state that dispersion binds, as it does a large adsorbed molecule, far too high. Short launches in RPBE start each run, seed its spins, and print the charges of r²SCAN+rVV10's orbitals, which they then hold still. Their energies and forces, of which VASP can warn, aren't used. HSE06's exact exchange is on VASP's coarser grid (PRECFOCK = Fast), which by an estimate puts about 1% of such cases off by 0.02 to 0.05 eV, or over 10% of a small value.", "search": "Paths were searched with the potential PET-MAD (PET-MAD-S 1.6, learned from r²SCAN without spin), with D3(BJ) added. From 2 choices of reacting atoms it relaxed 112 poses with the bonds half made, tried to climb from 17 of them to saddles, and drove the bonds from 10 other starts, and found 7 paths, repeats included. One of the lowest paths was then tried in DFT. Each saddle has a negative curvature in DFT, and was followed down on both sides. A lower path, or another reaction altogether, may exist. Any barrier between the gas and the path's start wasn't searched for in DFT. Beside those counts, a second search from 40 new starts, with another learned potential, offered DFT no further path. Paths that begin after some other reaction were refused. That was so for 4 of the first search's tries, so another reaction may come first. The lowest product was also sought by a second search, from new starts.", "clusters": "A value “on a cluster” is the slab's in HSE06-D3(BJ), plus the named method's less HSE06-D3(BJ)'s on H4F5NO2Si2, which is cut from each structure around the reacting atoms, with H on its 4 cut bonds. A gas is its own cluster. Those runs are PySCF's, all-electron and scalar-relativistic (X2C), with density fitting and no counterpoise correction. The functionals are in x2c-TZVPPall with added diffuse functions, and the VV10 and rVV10 terms are evaluated on densities that were converged without them. CCSD(T) is on restricted Hartree–Fock orbitals in x2c-TZVPPall, with a frozen core, and without the empty natural orbitals that MP2 and HSE06 hardly fill. MP2 adds those orbitals and the step to x2c-QZVPPall with diffuse functions, without extrapolating. Whatever the cluster leaves out, such as most of a molecule's binding by dispersion, stays the hybrid's. As a test of the cut, the change from r²SCAN+rVV10 to HSE06-D3(BJ) in the reaction energy differs by 0.03 eV between cluster and slab, or 10% of that value. In six steps of deposition, ωB97M-V's values on a cluster lay a mean 0.07 eV (6%) from its values on the whole slab in our DFT code, mostly binding more, and 0.19 eV (25%) for one adsorption.", "zero_point_terms": "They are harmonic, from the vibrations of 10 atoms at and around the reacting bonds, with all the others held. DFT's are from central differences of 0.03 Å, which soften the turning of an X–H, so that a free H₂'s or HF's reads up to about 200i cm⁻¹. "}, "known_errors": ["Where 17 saddles from the same search were set against experiments, mostly for small molecules on silicon and metals, r²SCAN+rVV10's energy from the gas was off by 0.38 eV on average (70% of their mean size), and too low in 16. Against seven measured activation energies of eliminations from silanes, halodisilanes and germanes in the gas, r²SCAN+rVV10 with zero-point terms was off by 0.18 eV on average (8%), and missed our mark on the changes between like reactions (0.28 eV off, or about 100% of their mean size). On those molecules ωB97M-V (7%) and CCSD(T) (5%) met our marks. The highest step of one atom's removal didn't predict the measured activation energies of eight whole etches of Si and SiO₂, and missed our mark. Three of those, all by halogens or their atoms, had a stage for which no path to a stable product was found, and the other five were off by 0.8 eV on average (about 80%). These checks, and any counts of repeated searches, are from calculations in our DFT code, another code. The quickest 26 of 28 steps that were searched afresh in both codes had the same sort of outcome, though in one a search found only a part of the path. Their r²SCAN+rVV10 barriers and other energies differed by a mean 0.018 eV (under 2%), and by at most 0.05 eV but for two reaction energies (0.13 and 0.28 eV), whose searches probably found different products. The other 2 weren't compared.", "In a random 44 steps with a whole barrier, a harder search from another seed moved that by a mean 0.04 eV (3%), and lowered no highest saddle by over 0.05 eV, but in two it found only a barrier 0.3 or 0.5 eV (5 or 48%) higher. Of eight with a partial or stray path, it lowered one by 1.05 eV (75% of those barriers' mean). Of 11 with no barrier, it gave a saddle in one. ", "Energies are electronic ones, extrapolated to no smearing, with no zero-point, thermal or entropy terms and no spin–orbit coupling. They hold for this slab and coverage, and the slab's size wasn't varied for this case."], "doubts": ["In this step both of the molecule's halves form new bonds. A step in which one atom is taken and the rest escapes as a radical wasn't searched, and may be easier."], "reacting_bonds": {"mechanism_searched": "The reacting Si atom gains F, and the O atom from which it parts gains NF₂.", "site_and_mechanism": "directly", "bonds_to_form": ["Si72–F97", "O70–N96"], "bonds_to_break": ["F97–N96", "Si72–O70"]}, "outcome": "One saddle was found on the path.", "values": [{"quantity": "barrier", "definition": "The energy of the saddle less that of the adsorbed complex. The path itself starts 0.19 eV above the latter, and no barrier between those two was calculated.", "eV": {"r²SCAN+rVV10": 2.01, "CCSD(T) on a cluster": null, "HSE06-D3(BJ)": 2.56, "rev-vdW-DF2": 1.87, "RPBE": 1.9, "ωB97M-V on a cluster": null}, "agreement": "The slab's 3 methods with dispersion span 0.69 eV, or 34% of r²SCAN+rVV10's value.", "zero_point_term_to_add_eV": {"r²SCAN+rVV10": -0.06}}, {"quantity": "saddle's energy from the gas", "definition": "The energy of the saddle less that of the reactants apart. It's negative where the saddle lies below the gas's level.", "eV": {"r²SCAN+rVV10": 1.69, "CCSD(T) on a cluster": null, "HSE06-D3(BJ)": 2.36, "rev-vdW-DF2": 1.62, "RPBE": 2.17, "ωB97M-V on a cluster": null}, "agreement": "The slab's 3 methods with dispersion agree on the sign, and span 0.74 eV, or 44% of r²SCAN+rVV10's value. RPBE, without dispersion, has the same sign as r²SCAN+rVV10.", "zero_point_term_to_add_eV": {"r²SCAN+rVV10": -0.04}}, {"quantity": "reverse barrier", "definition": "The energy of the saddle less that of the path's end.", "eV": {"r²SCAN+rVV10": 1.98, "CCSD(T) on a cluster": null, "HSE06-D3(BJ)": 2.56, "rev-vdW-DF2": 1.83, "RPBE": 1.96, "ωB97M-V on a cluster": null}, "agreement": "The slab's 3 methods with dispersion span 0.73 eV, or 37% of r²SCAN+rVV10's value.", "zero_point_term_to_add_eV": {"r²SCAN+rVV10": -0.07}}, {"quantity": "largest rise", "definition": "Each method's own largest rise from one state to a later one, between the reactants and the products, among the states that it calculated. In r²SCAN+rVV10 it's from the adsorbed complex to the saddle.", "eV": {"r²SCAN+rVV10": 2.01, "CCSD(T) on a cluster": null, "HSE06-D3(BJ)": 2.56, "rev-vdW-DF2": 1.87, "RPBE": 2.17, "ωB97M-V on a cluster": null}, "agreement": "The slab's 3 methods with dispersion span 0.69 eV, or 34% of r²SCAN+rVV10's value.", "zero_point_term_to_add_eV": {"r²SCAN+rVV10": -0.06}}, {"quantity": "adsorption energy", "definition": "The energy of the adsorbed complex less that of the reactants apart. It's negative where the gas binds, before it reacts. Only places near the reacting sites were searched.", "eV": {"r²SCAN+rVV10": -0.32, "CCSD(T) on a cluster": -0.2, "HSE06-D3(BJ)": -0.2, "rev-vdW-DF2": -0.25, "RPBE": 0.27, "ωB97M-V on a cluster": -0.2}, "agreement": "The slab's 3 methods with dispersion agree on the sign, and span 0.12 eV, or 38% of r²SCAN+rVV10's value. RPBE, without dispersion, has the opposite sign to r²SCAN+rVV10.", "zero_point_term_to_add_eV": {"r²SCAN+rVV10": 0.02}}, {"quantity": "reaction energy", "definition": "The energy of the path's end less that of the reactants apart. It's negative where the step releases energy. The product is the minimum in which this path ends, and may not be the lowest.", "eV": {"r²SCAN+rVV10": -0.29, "CCSD(T) on a cluster": -0.29, "HSE06-D3(BJ)": -0.19, "rev-vdW-DF2": -0.21, "RPBE": 0.22, "ωB97M-V on a cluster": -0.25}, "agreement": "The slab's 3 methods with dispersion agree on the sign, and span 0.10 eV, or 34% of r²SCAN+rVV10's value. RPBE, without dispersion, has the opposite sign to r²SCAN+rVV10.", "zero_point_term_to_add_eV": {"r²SCAN+rVV10": 0.03}}, {"quantity": "reaction energy to the lowest product found", "definition": "The same equation's energy, to the lowest product of a separate search over sites and conformers, which a learned potential proposed and DFT relaxed. No path to that product was calculated. This case's series take this value. Its route or site: directly. In it O60 is bonded to N96 and Si46; Si72 is bonded to F97, F92, F93 and O70; N96 is bonded to O60, F98 and F99; F97 is bonded to Si72.", "eV": {"r²SCAN+rVV10": -0.43, "HSE06-D3(BJ)": -0.3, "rev-vdW-DF2": -0.38, "RPBE": 0.03}, "agreement": "The slab's 3 methods with dispersion agree on the sign, and span 0.13 eV, or 30% of r²SCAN+rVV10's value."}], "rate_constants": {"about": "log₁₀ of rates in s⁻¹ over one saddle at one site, by harmonic transition-state theory. Each takes its method's energies, and r²SCAN+rVV10's quantum vibrations of the atoms that the zero-point terms cover, with those under 50 cm⁻¹ raised to that. The spread is that of the methods with dispersion. It isn't the whole error, since tunnelling, other paths, anharmonic motion and the other atoms' entropy are left out. None is given where a barrier is too low for the theory, or from a molecule that the method binds by under 3kT. They haven't been checked against measurements, and aren't rates of growth or etching.", "tables": [{"of": "From the gas over the saddle. It's for a free site and an ideal gas at 1 Torr, and holds while adsorbed molecules mostly desorb again. None is given where they would mostly fill the site.", "rates": [{"celsius": 25, "log10_per_second": {"r²SCAN+rVV10": -26.6, "HSE06-D3(BJ)": -38.0, "rev-vdW-DF2": -25.4, "RPBE": -34.8}, "spread_in_decades": 12.6}, {"celsius": 250, "log10_per_second": {"r²SCAN+rVV10": -14.1, "HSE06-D3(BJ)": -20.6, "rev-vdW-DF2": -13.4, "RPBE": -18.8}, "spread_in_decades": 7.2}, {"celsius": 600, "log10_per_second": {"r²SCAN+rVV10": -7.2, "HSE06-D3(BJ)": -11.1, "rev-vdW-DF2": -6.8, "RPBE": -10.0}, "spread_in_decades": 4.3}]}, {"of": "From the adsorbed complex over the saddle. The molecule can desorb instead, so this doesn't rank gases by how readily they react.", "rates": [{"celsius": 25, "log10_per_second": {"r²SCAN+rVV10": -21.0, "HSE06-D3(BJ)": -30.3, "rev-vdW-DF2": -18.5, "RPBE": null}, "spread_in_decades": 11.8}, {"celsius": 250, "log10_per_second": {"r²SCAN+rVV10": -6.6, "HSE06-D3(BJ)": -11.9, "rev-vdW-DF2": -5.2, "RPBE": null}, "spread_in_decades": 6.7}, {"celsius": 600, "log10_per_second": {"r²SCAN+rVV10": 1.1, "HSE06-D3(BJ)": null, "rev-vdW-DF2": 1.9, "RPBE": null}}]}, {"of": "Backwards from the path's end over the saddle.", "rates": [{"celsius": 25, "log10_per_second": {"r²SCAN+rVV10": -19.4, "HSE06-D3(BJ)": -29.2, "rev-vdW-DF2": -16.9, "RPBE": -19.1}, "spread_in_decades": 12.3}, {"celsius": 250, "log10_per_second": {"r²SCAN+rVV10": -5.3, "HSE06-D3(BJ)": -10.9, "rev-vdW-DF2": -3.9, "RPBE": -5.1}, "spread_in_decades": 7.0}, {"celsius": 600, "log10_per_second": {"r²SCAN+rVV10": 2.2, "HSE06-D3(BJ)": -1.1, "rev-vdW-DF2": 3.1, "RPBE": 2.3}, "spread_in_decades": 4.2}]}]}, "notes": ["CCSD(T) on a cluster gave no energy for the saddle. A closed shell or a doublet on the cluster can't stand for the slab's spin.", "ωB97M-V on a cluster gave no energy for the saddle. A closed shell or a doublet on the cluster can't stand for the slab's spin.", "HSE06-D3(BJ)'s values, and any that build on them, are less sure for the saddle, where r²SCAN+rVV10's gap is under 0.3 eV, since exact exchange on so few k-points can open a false gap."], "states": {"about": "All of these are r²SCAN+rVV10's, unless a key names another method. An atom's number is its place in the cell, and a bonded neighbour is any atom within about 1.3 times the sum of the covalent radii, which at a saddle can be a mere contact. Energies count from the surface before the step, with any arriving gas far away. An imaginary wavenumber is from DFT's curvature along a direction that the optimiser's model gave, so its size is roughly a lower limit. An atom's moment is that within its Voronoi cell. A slab's gap and edges are those of the whole thin slab at its k-points, surface states and underside included, so they aren't the material's own. Where a molecule has no bound empty level, its LUMO is a state of its box. The dipole is the whole cell's, and is positive where its positive end is on top. Bader's charges are from VASP's smooth valence density, in basins that critic2 found, and in tests lay up to 0.23 e from those of our DFT code (about 6% of Si's, and 10% of H's). ", "in_order": [{"state": "the surface before the step", "is": "a minimum", "lengths_Å": {"Si72–O70": 1.61}, "bonded_neighbours_Å": {"O70": "Si79 1.61, Si72 1.61", "Si72": "F92 1.56, F93 1.58, O60 1.60, O70 1.61"}, "bader_charges_e": {"O70": -1.61, "Si72": 3.27}, "gap_eV": {"r²SCAN+rVV10": 6.49, "HSE06-D3(BJ)": 7.63}, "band_edges_from_the_vacuum_eV": {"r²SCAN+rVV10": {"highest_filled": -8.84, "lowest_empty": -2.35}, "HSE06-D3(BJ)": {"highest_filled": -9.82, "lowest_empty": -2.19}}, "dipole_e_Å": -0.9, "angles_deg": {"Si72–O70–Si79": 128}}, {"state": "the arriving gas", "is": "a molecule of NF₃", "lengths_Å": {"F97–N96": 1.38}, "bonded_neighbours_Å": {"N96": "F99 1.38, F98 1.38, F97 1.38", "F97": "N96 1.38"}, "bader_charges_e": {"N96": 0.9, "F97": -0.3}, "homo_lumo_gap_eV": {"r²SCAN+rVV10": 8.01, "HSE06-D3(BJ)": 9.67}}, {"state": "the adsorbed complex", "is": "a minimum off the path, the lowest that was found with the gas whole, which may lie at another site", "energy_eV": -0.32, "lengths_Å": {"F97–N96": 1.4, "F97–O63": 2.87, "N96–Si74": 3.48}, "bonded_neighbours_Å": {"O63": "Si48 1.62, Si74 1.63", "Si74": "F94 1.57, O77 1.61, O78 1.62, O63 1.63", "N96": "F98 1.38, F99 1.38, F97 1.40", "F97": "N96 1.40"}, "bader_charges_e": {"O63": -1.62, "Si74": 3.26, "N96": 0.9, "F97": -0.32, "sum over the atoms from the gas": -0.01}, "gap_eV": {"r²SCAN+rVV10": 6.5, "HSE06-D3(BJ)": 7.66}, "dipole_e_Å": -0.87}, {"state": "the path's start", "is": "a minimum", "energy_eV": -0.14, "lengths_Å": {"Si72–F97": 3.02, "O70–N96": 3.04, "F97–N96": 1.4, "Si72–O70": 1.62}}, {"state": "the saddle", "is": "a saddle", "energy_eV": 1.69, "lengths_Å": {"Si72–F97": 1.7, "O70–N96": 2.44, "F97–N96": 2.33, "Si72–O70": 1.71}, "angles_deg": {"N96–F97–Si72": 106, "O70–Si72–F97": 85, "F97–N96–O70": 58, "Si72–O70–N96": 102}, "imaginary_wavenumber_per_cm": 231, "bonded_neighbours_Å": {"O70": "Si79 1.61, Si72 1.71", "Si72": "F92 1.59, F93 1.67, F97 1.70, O60 1.65, O70 1.71", "N96": "F99 1.30, F98 1.31", "F97": "Si72 1.70"}, "bader_charges_e": {"O70": -1.41, "Si72": 3.3, "N96": 0.91, "F97": -0.79, "sum over the atoms from the gas": -0.35}, "moments_muB": {"cell": 0.0, "N96": 0.32, "O70": -0.23}, "gap_eV": {"r²SCAN+rVV10": 0.19, "HSE06-D3(BJ)": 1.02}, "dipole_e_Å": -0.45}, {"state": "the path's end", "is": "a minimum", "energy_eV": -0.29, "lengths_Å": {"Si72–F97": 1.57, "O70–N96": 1.4, "F97–N96": 3.13, "Si72–O70": 3.05}, "bonded_neighbours_Å": {"O70": "N96 1.40, Si79 1.66", "Si72": "F93 1.56, F97 1.57, F92 1.57, O60 1.61", "N96": "F99 1.38, F98 1.40, O70 1.40", "F97": "Si72 1.57"}, "bader_charges_e": {"O70": -0.95, "Si72": 3.28, "N96": 0.75, "F97": -0.83, "sum over the atoms from the gas": -0.7}, "gap_eV": {"r²SCAN+rVV10": 6.02, "HSE06-D3(BJ)": 7.2}, "dipole_e_Å": -1.03}]}, "structures": {"about": "Positions in Å of the reacting groups and the atoms that hold them, with the vacuum along +z. The minima and saddles are r²SCAN+rVV10's. The slab is periodic in its plane, so two bonded atoms may be printed a cell apart.", "the path's start": "O60 8.00 5.92 13.03; O70 9.71 6.65 14.96; Si72 8.59 5.59 14.48; Si79 11.32 6.47 14.89; F92 7.44 5.51 15.53; F93 9.31 4.18 14.45; N96 7.79 8.27 16.66; F97 7.26 8.15 15.37; F98 6.84 9.06 17.26; F99 8.82 9.17 16.46", "the saddle": "O60 8.01 5.89 13.02; O70 9.90 6.42 15.27; Si72 8.40 5.91 14.62; Si79 11.47 6.30 14.96; F92 7.29 5.47 15.66; F93 9.13 4.40 14.54; N96 9.25 8.45 16.47; F97 7.95 7.54 14.75; F98 8.09 8.77 16.99; F99 9.54 9.42 15.65", "the path's end": "O60 7.82 5.93 13.06; O70 9.82 7.22 15.04; Si72 7.19 5.76 14.53; Si79 11.35 6.57 14.96; F92 5.82 5.00 14.49; F93 8.23 4.97 15.39; N96 9.73 7.98 16.22; F97 6.88 7.14 15.20; F98 8.85 7.23 17.02; F99 8.92 9.03 15.83"}, "notes_on_the_results": {"doubts": ["This is one patch of 1.5 nm² of one glass, whose sites differ from each other and from other patches'. It has strained small rings, and hollows about 5 Å deep. Its highest filled level lies at its back."]}, "run_times": ["search for the lowest product with the learned potential PET-MAD and D3(BJ), 2 runs (99 atoms): 480 to 541 s each on 16 vCPUs (AMD EPYC, Intel Xeon).", "search for the step's paths with the learned potential PET-MAD and D3(BJ) (99 atoms): 3,970 s on 16 vCPUs (AMD EPYC).", "starts for a second search with the learned potential PET-MAD and D3(BJ) (99 atoms): 299 s on 8 vCPUs (Intel Xeon).", "searches for saddles and their ends with a learned potential, and not DFT (99 atoms): 249 s on one shared H100.", "first guesses at the step's saddles with the learned potential PET-MAD and D3(BJ) (99 atoms): 344 s on 16 vCPUs (Intel Xeon).", "relaxations with a learned potential, and not DFT (99 atoms): 23 s on one shared H100.", "checks of the proposed structures with the learned potential PET-MAD and D3(BJ) (99 atoms): 35 s on 8 vCPUs (AMD EPYC).", "single points of a molecule or a capped cluster in HSE06-D3(BJ), ωB97M-V, r²SCAN+rVV10, in a triple-zeta basis, in PySCF, 4 runs (4 to 14 atoms): 16 to 136 s each on 8 vCPUs (AMD EPYC, Intel Xeon).", "CCSD(T) of a molecule or a capped cluster in a triple-zeta basis, with MP2 in a quadruple-zeta one, in PySCF, 2 runs (4 to 10 atoms): 25 to 128 s each on 8 vCPUs (AMD EPYC).", "CCSD(T) of a molecule or a capped cluster in a triple-zeta basis, with MP2 in a quadruple-zeta one, in PySCF, 2 runs (14 atoms): 961 to 1,139 s each on 16 vCPUs (AMD EPYC)."]}